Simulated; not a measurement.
{"formula": "FeWO4Cl", "space_group": "P4/nmm", "property": "magnetocrystalline anisotropy and orbital moments", "method": {"name": "r²SCAN with spin–orbit coupling, in the projected form, by second variation", "program": "dft", "known_error": "On insulators with first-row d³ or high-spin d⁵ ions in our tests, it missed the measured anisotropy by up to 0.35 meV per magnetic atom. On eight of those in the DFT code, second variation missed by up to 0.13 meV, which was half of that crystal's measured value, and gave the wrong sign for one with a tiny anisotropy. r²SCAN has no unique form for spins that can tilt. On 60 random magnets with small cells, in the DFT code but with older PAW data and coarser k-meshes, the spin–orbit part in its multicollinear form, which we trust less, differed from the projected form's by a median of 21%, and had the other sign for 6. In the projected form, second variation came within 10% of self-consistent runs for 56 of the 58 of those that had both."}, "notes": ["These values belong to the calculated collinear order, which may well not be the real one, and another order would have others.", "With so heavy an element, second variation can be a third off a self-consistent result.", "None of the insulators with first-row d³ or high-spin d⁵ ions that we set against measurement had a measured anisotropy over 0.3 meV per magnetic atom. Where the calculated one was larger, PBE and r²SCAN have differed by as much as a factor of two or three.", "The anisotropy is for 0 K, and includes the dipolar energy. We haven't tested the orbital moments against measurements.", "The remaining notes are on the crystal's structure and ground state.", "In our tests on oxides, the gap in r²SCAN with a U missed measured ones by 0.5 eV on average, and was about as often too wide as too narrow.", "r²SCAN+U+rVV10 can choose the wrong magnetic order, or give one to a crystal that really has none."], "caution": "The crystal's structure or ground state is in some doubt; see the notes after the results.", "structure": {"origin_choice": 2, "cell": {"a": 6.731, "c": 5.054}, "sites": [["Fe", "2c", 0.25, 0.25, 0.2647], ["W", "2a", 0.75, 0.25, 0], ["O", "8i", 0.25, 0.5374, 0.2076], ["Cl", "2c", 0.25, 0.25, 0.7144]], "relaxed_in": "r²SCAN+U+rVV10 (U = 2.5 eV on Fe and 3 eV on W)", "starting_structure": "a calculated one from the Materials Project"}, "values": {"anisotropy_constant_MJ_per_m3": -1.04, "anisotropy_energy_meV_per_magnetic_atom": -0.75, "easy_plane_at_right_angles_to": "c", "direction_is_clear_of_the_known_error": true, "orbital_moments_μB": {"spins along c": {"Fe": 0.005, "Cl": 0.001}, "spins along [110]": {"Fe": 0.014, "Cl": 0.005}}}, "ground_state": {"method": "r²SCAN+U+rVV10", "program": "dft", "energy_above_hull_meV_per_atom": 53, "magnetic_order": "antiferromagnetic"}, "notes_on_the_results": {"notes": ["In the calculated order, spins are opposed in all of the Fe–Fe pairs at 5.05 Å and in half at 5.32 Å. The real crystal's pattern can be another.", "Spin–orbit coupling is added to the collinear state by second variation. In r²SCAN the spin moments within atomic spheres are Fe ±3.84, O ±0.08, Cl ±0.12 μB. This calculation leaves out the U, so its moments and gap differ from the ground state's. Without spin–orbit coupling, and on a rough k-mesh, the gap is about 1.9 eV.", "The spins lie in the plane at right angles to c. Along c they cost 0.75 meV per magnetic atom more, so K = −1.04 MJ/m³. Within the plane, [110] is easier than [1 −1 0] by 0.10 meV per magnetic atom. The order has less symmetry than the crystal, and these directions are for one of its domains.", "In meV per magnetic atom, the energy along [110] less that along c is made of −0.70 from spin–orbit coupling in second variation and −0.04 from the dipolar fields between the atoms (without a sample's shape). Half the change in each element's spin–orbit energy is Fe −0.45, W −0.17, O +0.04, Cl −0.17. That splits what two elements cause together equally between them, and would add up to the first part if second order were exact.", "Orbital moments are means over a site's atoms, projected on orthogonalised (Löwdin) atomic orbitals, in second variation, and positive where parallel to the atom's spin.", "The dipolar part is summed over the spin density of the run without spin–orbit coupling. It leaves out each atom's field on itself, taking an atom to be all the points that lie nearest to it. With touching spheres as the atoms, it would be −0.03 meV per magnetic atom, in place of −0.04.", "In its projected form, r²SCAN sees the spin density only along the direction that is being tested, so a tilt of the spins away from that direction has no exchange field.", "The finest k-mesh has 216 points, with a smearing of 0.05 eV. The directions are compared by their free energies at that smearing. The PAW data and the cutoff, of 594 eV, are the defaults of the DFT code.", "The remaining notes are on the crystal's structure and ground state.", "The crystal's strongest bonds, judged by their lengths, formed layers before its relaxation, and now form a three-dimensional network."]}, "run_times": {"this_property": ["r²SCAN single point (28 atoms, 3×3×3 k-mesh, spin-polarised): 35 s on 8 vCPUs (Intel Xeon).", "NumPy and SciPy, dipolar sum over the spin density: 33 s on 8 vCPUs (Intel Xeon).", "r²SCAN single point with force-theorem magnetic anisotropy, continued from the converged state (28 atoms, 3×3×3 k-mesh, 6×6×6 k-mesh for the non-self-consistent bands, spin-polarised): 4.0 min on 8 vCPUs (Intel Xeon).", "Together these used 41 vCPU-minutes."]}}